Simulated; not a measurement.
{"formula": "PdSe2", "space_group": "Pbca", "property": "the optical frequencies, with the atoms that move in each", "method": {"name": "lattice dynamics at Γ, starting from the crystal as relaxed in vdW-DF2", "program": "VASP 6.6.1", "run_in": "vdW-DF2", "as_run": ["VASP calculated the vibrations at Γ from displacements in vdW-DF2, for the relaxed crystal."], "in_general": "The harmonic frequencies at the zone centre of the primitive cell are calculated in the ground state's own method and magnetic order, for a metal or an insulator. They leave out the longitudinal shift, anharmonicity and the rest of the zone, so they can't show that a crystal is stable. Against 15 or more crystals' measurements, r²SCAN's and HSE06's highest frequency was typically 2 or 3% off, more if soft. Our DFT code gives the force constants, or VASP the forces on displaced atoms, from which our own scripts take them. The scripts impose the crystal's symmetry and the acoustic sum rule, and find the modes."}, "notes": ["VASP calculated the vibrations at Γ from displacements in vdW-DF2, for the relaxed crystal."], "caution": "Some of these results are doubtful; see the notes after them.", "structure": {"cell": {"a": 6.002, "b": 6.147, "c": 8.413}, "sites": [["Pd", "4a", 0, 0, 0], ["Se", "8c", 0.1109, 0.1183, 0.4098]], "relaxed_in": "vdW-DF2", "starting_structure": "a measured one from the Crystallography Open Database"}, "values": {"lowest_optical_vibration_at_Γ_in_cm⁻¹": 16, "highest_vibration_at_Γ_without_the_longitudinal_shift_in_cm⁻¹": 226}, "notes_on_the_results": {"notes": ["Optical vibrations at Γ in cm⁻¹, each with the element that has the largest share of its kinetic energy: 16 (58% Se), 23 (59% Se), 44 (58% Pd), 73 (92% Pd), 73 (92% Pd), 88 (95% Se), 90 (97% Se), 105 (57% Se), 107 (51% Pd), 116 (51% Se), 117 (50% Se), 118 (62% Se), 119 (52% Pd), 125 (100% Se), 125 (100% Se), 126 (100% Se), 127 (100% Se), 170 (100% Se), 170 (100% Se), 176 (57% Pd), 177 (56% Pd), 185 (100% Se), 186 (61% Pd), 186 (61% Pd), 187 (100% Se), 205 (59% Pd), 206 (58% Pd), 209 (56% Pd), 210 (56% Pd), 214 (100% Se), 214 (100% Se), 225 (100% Se), 226 (100% Se). In a polar crystal these are the transverse frequencies.", "The lowest frequency is too near zero to tell whether the crystal would distort, since for such a vibration a real one under 20 cm⁻¹ can't be told from an imaginary one.", "Each element's frequency in cm⁻¹, if one of its atoms moved in every primitive cell, all in step, with the other atoms held, as a root mean square over sites and directions: Pd 137 and Se 154. The root mean square of all the frequencies at Γ, with the three acoustic ones as zero, is 148 cm⁻¹."], "on_the_method": {"caveats": ["The lowest frequency is too near zero to tell whether the crystal would distort, since for such a vibration a real one under 20 cm⁻¹ can't be told from an imaginary one."]}}, "run_times": {"this_calculation": ["VASP, vdW-DF2 forces in one displaced cell for Γ phonons, 18 runs (12 atoms): from 4.0 min (108 k-points) to 19 min (480 k-points) on 16 vCPUs, summing to 3.1 h."]}}